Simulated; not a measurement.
{"formula": "BaIrAl9", "space_group": "P6_3/mmc", "property": "surface energy and work function", "of": {"face": "(1 1 -2 0)", "termination": "Al, with 2 Al at 0.19 Å beneath it as cut"}, "method": {"name": "r²SCAN on a slab", "program": "dft", "known_error": "In our r²SCAN tests, work functions were 0.2 eV too low on average and up to 0.7 (37 faces of 16 crystals), and five elements' mean surface energies within 21% of measurement; compounds' are untested."}, "notes": ["The surface stress is rough: in our test on one face of a metal, it went from 0.8 to 1.9 N/m with the mesh and the thickness.", "The cut breaks 21.8 Al–Al (2.77 to 2.99 Å), 21.8 Ba–Al (3.41 to 3.80 Å) and 3.6 Ir–Al (2.54 Å) bonds per nm², for the two new faces together.", "The slab is bare and stoichiometric. A learned potential (PET-OMat) chose its cut and starting positions, from which r²SCAN relaxed it. A reconstruction may have been missed, and no other thickness was tried.", "The values leave out spin–orbit coupling."], "structure": {"cell": {"a": 7.577, "c": 8.392}, "sites": [["Ba", "2b", 0, 0, 0.25], ["Ir", "2c", "1/3", "2/3", 0.25], ["Al", "6h", 0.5268, 0.0536, 0.25], ["Al", "12k", 0.2104, 0.4208, 0.0117]], "relaxed_in": "r²SCAN", "starting_structure": "a guess, made by putting other elements into another crystal's structure, and relaxing or resizing it with learned potentials", "slab": {"atoms": 66, "thickness_A": 11.4, "surface_cell": {"a": 8.39, "b": 13.12, "gamma": 90.0}}}, "values": {"surface_energy_J_per_m2": 1.0, "work_function_eV": 3.68, "tensile_surface_stress_averaged_over_directions_N_per_m": 0.1, "outer_atoms_move_out_from_slab_middle_A": {"Al": -0.51}}, "ground_state": {"method": "r²SCAN", "program": "dft", "energy_above_hull_meV_per_atom": 0, "magnetic_order": "none"}, "run_times": {"this_property": ["The learned potential PET-OMat, first guess at the structure, which DFT may not use (22 atoms): 9 s on 4 vCPUs (AMD EPYC).", "The learned potential PET-OMat, screening and relaxations of candidate slabs, 3 runs (at most 112 atoms): from 41 s (1 face) to 4.6 min (13 faces) on 16 vCPUs (AMD EPYC), summing to 8.4 min.", "r²SCAN relaxation in a fixed cell, 4 runs (cell with vacuum): from 30 s (44 atoms, 25 k-points, 4 steps) to 50 s (44 atoms, 25 k-points, 5 steps) on 16 vCPUs, summing to 2.5 min.", "r²SCAN single point, 7 runs: from 9 s (22 atoms, 8×8×8 k-mesh) to 46 s (44 atoms, 56 k-points, cell with vacuum) on 16 vCPUs (AMD EPYC), summing to 3.8 min.", "Together these used 3.9 vCPU-hours.", "These runs were for 4 cuts of its faces together."]}}